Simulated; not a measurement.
{"material": "amorphous Ge₃₅Sb₁₄Se₂₉Te₂₂", "nominal_atomic_percent": {"Ge": 35.0, "Sb": 14.0, "Se": 29.0, "Te": 22.0}, "how_its_cells_were_made": "A learned potential (a NEP) cooled 6 melts of about 100 atoms (starting temperature 1200 K) at 0.7 K/ps, under 0.3 GPa, and another, PET-MAD, annealed them. VASP, in r²SCAN+rVV10 without spin, then relaxed each glass's atoms and volume at 0 K. The melts were cooled under a load, which was chosen to bring six trial glasses near their measured densities. So fast a quench leaves more disorder than a real glass has, and the composition may really crystallise or unmix.", "cell": "Number 1 of 6. One cell's values scatter about the glass's.", "atoms_in_the_cell": {"Ge": 35, "Sb": 14, "Se": 29, "Te": 22}, "structure": {"method": "A learned potential's quench, last relaxed in r²SCAN+rVV10 by our DFT code.", "cubic_cell_side_angstrom": 14.304, "positions_angstrom": {"Ge": [[7.29, 8.14, 8.85], [1.46, 3.63, 2.26], [11.22, 12.13, 7.34], [10.86, 8.94, 3.21], [2.12, 0.13, 7.34], [8.12, 1.87, 8.18], [12.17, 8.98, 8.84], [4.58, 0.47, 0.27], [8.05, 2.4, 5.7], [8.44, 8.82, 0.48], [4.85, 7.51, 3.93], [14.02, 0.07, 8.69], [11.08, 3.64, 14.23], [12.73, 8.81, 6.34], [1.0, 14.18, 3.73], [1.87, 7.3, 7.72], [0.65, 7.8, 11.48], [8.0, 1.32, 12.57], [6.23, 0.78, 10.73], [9.47, 11.9, 12.89], [1.24, 7.53, 3.63], [0.21, 3.91, 9.4], [12.06, 2.27, 2.09], [10.64, 5.12, 7.58], [4.05, 12.01, 5.11], [13.0, 2.7, 5.71], [7.6, 4.86, 10.0], [12.72, 6.65, 11.92], [2.69, 4.36, 7.08], [0.59, 3.45, 12.98], [5.08, 11.95, 8.73], [4.34, 7.15, 10.87], [6.56, 9.7, 12.03], [2.78, 11.62, 1.11], [13.32, 6.3, 2.05]], "Sb": [[11.13, 7.92, 13.73], [12.73, 11.31, 5.29], [4.61, 1.79, 4.52], [6.49, 8.86, 5.74], [7.86, 2.42, 1.91], [6.14, 6.23, 1.9], [4.1, 7.44, 0.26], [5.05, 3.57, 2.08], [2.9, 0.6, 10.99], [12.77, 12.01, 0.7], [10.46, 0.14, 12.77], [7.67, 12.2, 6.91], [12.9, 9.12, 1.41], [13.9, 11.49, 12.35]], "Se": [[0.55, 11.96, 2.29], [6.11, 2.83, 9.16], [0.31, 5.37, 7.29], [7.53, 0.71, 4.04], [1.52, 12.63, 5.7], [9.11, 11.2, 0.81], [10.96, 5.72, 1.15], [4.41, 9.56, 10.93], [12.93, 2.22, 8.21], [5.42, 6.12, 12.7], [0.84, 8.7, 5.82], [2.48, 2.88, 9.11], [7.41, 11.9, 11.6], [11.8, 6.67, 9.71], [8.6, 8.18, 2.86], [5.34, 6.47, 8.88], [12.14, 12.94, 9.36], [3.04, 6.03, 4.53], [2.2, 6.09, 10.87], [9.71, 13.69, 6.26], [7.06, 0.34, 0.43], [13.83, 4.48, 3.57], [8.13, 8.09, 11.3], [6.82, 11.1, 4.52], [12.51, 4.21, 12.24], [10.51, 11.12, 4.04], [11.51, 7.35, 4.92], [8.07, 14.09, 9.33], [8.24, 6.0, 7.79]], "Te": [[9.53, 10.28, 8.06], [3.24, 9.38, 2.97], [1.19, 9.37, 13.49], [2.5, 12.52, 9.43], [10.25, 3.67, 5.18], [8.45, 3.81, 13.31], [4.14, 13.54, 2.56], [12.62, 0.37, 4.36], [0.05, 0.57, 11.35], [6.0, 4.08, 5.57], [0.58, 9.28, 9.3], [1.9, 2.42, 5.26], [5.82, 9.78, 0.28], [4.1, 2.91, 13.73], [0.05, 1.66, 0.72], [4.1, 9.99, 7.03], [3.67, 12.93, 12.96], [1.03, 5.66, 0.31], [10.38, 0.21, 1.29], [11.29, 10.29, 11.73], [9.92, 3.24, 9.49], [5.02, 14.07, 6.8]]}}, "density": {"method": "The volume that VASP's r²SCAN+rVV10 gave after the learned potential's quench.", "known_error": "It was about 4% under the measured density in 32 chalcogenide glasses and films.", "g_per_cm3": 5.3}, "thermal_conductivity": {"method": "Calculated by the harmonic theory of Allen and Feldman, in r²SCAN+rVV10 without spin, by our plane-wave PAW DFT code. That relaxed the cell's atoms again at its volume, to 0.003 eV/Å, and found its force constants by perturbation theory, at 300 eV and Γ. They were interpolated to 4×4×4 wavevectors. The long-ranged forces of the Born charges are left out in this cell, where the filled and empty levels at that k-point, which may be a defect's, lie within 0.5 eV, and the levels there are smeared by 0.05 eV. A mode's diffusivity sums its couplings to the others by the heat flux, and we gave that sum's delta function a Gaussian's standard deviation of 0.35 meV, which is four spacings of the lower half of the modes. The modes have Bose–Einstein statistics, and the structure is frozen at every temperature. Anharmonicity, the long free paths of sound waves, any electrons' heat and a film's interfaces are left out.", "known_error": "It usually reads low, and it failed its check on changes. For about 35 chalcogenide glasses and films at room temperature, it gave a median of about 0.75 of the measured value, and 0.6 to 1.15 for eight in ten. Most bulk selenides read about 0.7, as did Ge₂Sb₂Te₅, the best-measured film, while one laboratory's films and two Te-rich glasses mostly read high. It followed the changes among bulk Ge–Ga–Se glasses, but among like tellurides it did worse than assuming none. Other temperatures are unchecked, and many such glasses soften or crystallise below 600 K.", "at_300_k_w_per_m_k": 0.175, "along_x_y_and_z_at_300_k_w_per_m_k": [0.173, 0.165, 0.187], "by_temperature_w_per_m_k": {"100 K": 0.162, "150 K": 0.17, "200 K": 0.173, "250 K": 0.174, "300 K": 0.175, "400 K": 0.176, "500 K": 0.177, "600 K": 0.177}}, "run_times": ["r²SCAN+rVV10 relaxation, perturbation theory and Allen–Feldman sums in our DFT code (100 atoms): 935 s on 16 vCPUs (AMD EPYC)."]}